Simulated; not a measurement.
{"formula": "Cu2CdSnS4", "space_group": "I-42m", "property": "infrared spectrum", "method": {"name": "r²SCAN, from the harmonic vibrations at Γ and the Born charges", "program": "dft", "known_error": "In our tests of r²SCAN on 200 measured infrared and Raman lines of 41 crystals, half of the frequencies were within 1.6% and nine in ten within 7%, soft ones worst, but no intensity was compared with a measurement."}, "notes": ["By symmetry, the optical modes are 2A1 + 2B1, seen in Raman spectra alone; 4B2 + 6E, seen in both Raman and infrared spectra; and A2, seen in neither.", "The lines are at their harmonic, transverse frequencies. Stability away from Γ wasn't calculated. Only some are described one by one, mostly the strongest. Intensities are areas, averaged over directions and for a mole of the formula as it's written. A relative one has the largest as 100. Brackets give the direction of the field that is absorbed. Only the main shares of the kinetic energy are given. A line with no motion named may still stretch bonds.", "The remaining notes are on the crystal's structure and ground state.", "The ground state's two gaps alone don't show whether spin–orbit coupling has inverted the bands.", "r²SCAN puts Cu's and Ag's filled d levels too high, so such a compound's gap is typically 0.6 to 1.1 eV too narrow, and can close."], "caution": "Some of these results are doubtful; see the notes after them.", "structure": {"cell": {"a": 5.583, "c": 10.879}, "sites": [["Cu", "4d", 0, 0.5, 0.25], ["Cd", "2a", 0, 0, 0], ["Sn", "2b", 0, 0, 0.5], ["S", "8i", 0.2415, 0.2415, 0.3603]], "relaxed_in": "r²SCAN", "starting_structure": "a calculated one from the Materials Project"}, "values": {"infrared_active_lines": 10, "strongest_line_cm-1": null}, "ground_state": {"method": "r²SCAN", "program": "dft", "energy_above_hull_meV_per_atom": 6, "magnetic_order": "none"}, "notes_on_the_results": {"notes": ["In r²SCAN the least direct gap is only 0.29 eV, which is too small for us to rely on the response to a field. So the spectrum's numbers are only as calculated, and none but the number of lines counts as a value.", "Of the other modes, the infrared spectrum allows those at 75, 93 and 141 cm⁻¹, and forbids those at 74, 269, 275, 283 and 313 cm⁻¹.", "The Born charges, as means over directions and each element's atoms, are 0.93 for Cu, 2.31 for Cd, 3.09 for Sn and −1.82 for S.", "The highest longitudinal wave lies at 353 cm⁻¹.", "Spin–orbit coupling may invert the bands, and these values, which leave it out, could then be far off."]}, "run_times": {"this_property": ["r²SCAN DFPT Γ-point phonons, permittivity and Born charges with their ground state (8 atoms, 245 k-points): 18 min on 16 vCPUs (AMD EPYC).", "r²SCAN DFPT permittivity and Born charges with their ground state (8 atoms, 972 k-points, 8,064-point k-mesh for the field's response in a reduced basis): 14 min on 32 vCPUs (AMD EPYC).", "Together these used 12 vCPU-hours."]}}